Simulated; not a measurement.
{"formula": "LiMnIrO6", "space_group": "C2", "property": "effective masses", "method": {"name": "r²SCAN without spin–orbit coupling or phonons, as the bare bands' conductivity masses, averaged over each edge's carriers at 300 K", "program": "The DFT code and BoltzTraP2 26.3.1"}, "notes": ["A carrier's mass is the harmonic mean over directions.", "The distance to the next band is the least at one k-point, among the states within 0.1 eV of the edge.", "The moments are held in their order, which a real crystal may have lost at 300 K. Another order, even of nearly the same energy, can halve or double a heavy mass.", "The remaining notes are on the crystal's structure and ground state.", "With spin–orbit coupling a gap in r²SCAN is usually too narrow, so it needn't be nearer the real one than the gap without.", "The magnetic orders were compared without spin–orbit coupling, which is strong on Ir, and can change which is lowest.", "r²SCAN can choose the wrong magnetic order, or give one to a crystal that really has none."], "caution": "Some of these results are doubtful; see the notes after them.", "values": {"electron_mass_mₑ": 3.4, "electron_masses_by_direction_mₑ": {"at 5° from the normal to the ab plane": 1.6, "at 5° from a": 6.3, "along b": 12}, "electron_density_of_states_mass_mₑ": 8.0, "effective_density_of_conduction_states_at_300_K_per_cm3": 5.7e+20, "distance_to_the_next_conduction_band_of_its_spin_eV": 0.32, "hole_mass_mₑ": 2.7, "hole_masses_by_direction_mₑ": {"at 9° from a": 1.9, "at 9° from the normal to the ab plane": 2.8, "along b": 4.5}, "hole_density_of_states_mass_mₑ": 4.3, "effective_density_of_valence_states_at_300_K_per_cm3": 2.2e+20, "distance_to_the_next_valence_band_of_its_spin_eV": 0.08}, "structure": {"cell": {"a": 4.935, "b": 8.647, "c": 4.48, "beta": 89.75}, "sites": [["Li", "2a", 0, 0, 0], ["Mn", "2b", 0, 0.659, 0.5], ["Ir", "2b", 0, 0.3295, 0.5], ["O", "4c", 0.3197, 0.3118, 0.7241], ["O", "4c", 0.1859, 0.1742, 0.274], ["O", "4c", 0.1372, 0.496, 0.268]], "relaxed_in": "r²SCAN", "starting_structure": "a calculated one from the Open Quantum Materials Database"}, "ground_state": {"method": "r²SCAN", "program": "dft", "energy_above_hull_meV_per_atom": 147, "magnetic_order": "antiferromagnetic"}, "notes_on_the_results": {"notes": ["Spin–orbit coupling, which is left out, takes much of r²SCAN's gap, so the real masses may be far from these, and even several times lighter.", "The gap of these bands, 0.13 eV, is well under HSE06's, 0.80, but HSE06 can overstate the gaps of such compounds, so either may be the nearer.", "The real crystal may be a metal, without these band edges.", "The magnetic cell is twice as large as the crystal's primitive cell. That folds the bands, so the next band can be the same one, brought from another wavevector.", "The remaining notes are on the crystal's structure and ground state.", "The crystal's relaxation moved far from the starting structure.", "Without a U, the gap in r²SCAN of a compound with moments on an open d shell can be several times too narrow."], "on_the_method": {"known_error": "We have no test on magnets or on bands as narrow as its electrons', whose masses depend strongly on the functional, and whose real carriers often hop as small polarons."}}, "run_times": {"this_property": ["r²SCAN single point with band energies, 6 runs (18 atoms, 216 k-points, spin-polarised): from 24 s (bands at 1 k-point) to 2.1 min (bands at 320 k-points) on 16 vCPUs, summing to 6.8 min.", "BoltzTraP2, band interpolation and Boltzmann transport (18 atoms, 10 bands, 522 irreducible k-points): 14 s on 4 vCPUs (AMD EPYC).", "Together these used 1.8 vCPU-hours."]}}